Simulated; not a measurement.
{"subject": "A step of wet etching: the B–O bond of B(OH)F–OSi(OH)₃, attacked in water by OH⁻ with N(CH₃)₄⁺, with 3 further water molecules", "context": "The cluster is a free molecule that stands for one site of borosilicate glass, with no lattice to hold it. The etchant is met in concentrated TMAH. Clusters and etchants are crossed systematically, so this needn't be a workable etch, and one step's rate isn't a film's etch rate.", "cluster_smiles": "O[Si](O)(O)[O:2][B:1](O)F", "etchant_smiles": "[OH-:3].C[N+](C)(C)C", "numbered_atoms": "1 is the centre, 2 leaves it, and 3 or an atom like it attacks. Protons on N, O, S and halogens are free to move, so the names are of the starting forms.", "total_charge": 0, "method": {"search": "A learned potential (OrbMol-v2), with a correction for the solvent that we fitted to DFT, searched at random for the complexes, intermediates and saddles, with protons passing directly or by way of the other molecules. It kept only paths on which the named etchant breaks the named bond, though a water may bind the centre too, and which leave the cluster's other bonds whole. So an attack by another of the molecules, on another bond or on a capping group may be faster. Most of that search ran on a quicker network that we taught to copy the potential, which then refined the lowest. All structures are closed shells, so no path by way of radicals, or of the solid's own electrons and holes, was searched.", "structures_and_vibrations": "B3LYP-D4 in PySCF, in a C-PCM continuum of water with SMD's radii (but at least 2 Å for metals), then converged the lowest candidates, followed each saddle downhill to both its ends by relaxations in short steps, and gave the vibrations, by differences of its forces. Its basis is def2-SVP on H to F, and def2-TZVP on heavier atoms without the main groups' f functions, with diffuse functions on N, chalcogens and halogens. Every structure, vibration and energy here is from DFT or beyond. ", "energies": "Final energies are single points by PySCF, in the def2-TZVPD basis with density fitting, in SMD's continuum of water at 25 °C, with SMD18's radii for Br and I and at least 2 Å for each metal. Elements past Kr have def2's scalar-relativistic core potentials, and there is no other relativity, no spin–orbit coupling and no counterpoise correction. The second continuum is C-PCM, with 1.2 times the van der Waals radii (1.32 Å for H, and at least 2.4 Å for metals) and no surface tensions. The values in a vacuum are on the same structures. There most ions with two or more negative charges don't bind their last electrons, which only the basis holds in. CCSD(T) is a composite estimate of its basis limit in a vacuum, with ωB97M-V's solvation energy added: Hartree–Fock in quadruple zeta, MP2's correlation extrapolated from triple and quadruple zeta (both by PySCF), and Psi4's DLPNO-CCSD(T) less its local MP2 in triple zeta, with its normal cut-offs, but for a tight one on pairs and looser ones on triples. The bases are jun-cc-pV(n+d)Z for H, B to F and Al to Cl, cc-pwCVnZ for the d block, and aug-cc-pwCVnZ less its highest diffuse shell for the heavier p block, with core potentials from Cu on. The d block's outer cores and the heavier p block's d shells are correlated, and other cores are frozen. On 14 small reactions of ours, the local approximation was 0.014 eV (0.6% of their mean size) from canonical CCSD(T) on average, and at most 0.04 eV (3%), and bound every complex a little too weakly.", "charges_and_bond_orders": "Charges, Wiberg's bond orders (both in intrinsic atomic orbitals) and frontier levels are ωB97M-V's in SMD. Atoms are numbered by their lines in that point's own structure, and angles are in degrees.", "free_energies": "A free energy adds to each method's energy the zero-point and thermal terms of a rigid rotor and harmonic oscillator, with Grimme's free-rotor entropy for soft modes, at 1 mol/L. Each state is the lowest arrangement that was found for it, with no symmetry number or entropy of conformers, so values are for one bond. Changes of conformer and of hydrogen bonds, the moves of protons away from an intermediate's centre or within the reactants' and products' complexes, and a metal's uptake of water are all taken to be fast.", "barriers_and_rates": "The barrier is the largest rise in free energy along the path, from the separate reactants, their complex, or any intermediate that is reached before that rise's top. B3LYP-D4, with estimated thermal terms, judges which minima off the path are so reached. But where such a minimum seemed deep enough to raise the barrier, and its way in lay within about 30 kJ/mol of that top, ωB97M-V at 25 °C settles it for all methods. Every method's barrier is along the path that is lowest by ωB97M-V, which needn't be its own lowest. Rates are Eyring's, with no tunnelling or recrossing. The continuum is that of pure water at 25 °C at every temperature, which is a rough stand-in for a hot or concentrated bath, and its own entropy is counted in the energy. Bringing molecules together costs a gas's entropy here, so a barrier from the separate reactants probably grows too fast with temperature, by roughly 15 kJ/mol in 100 K, and these rates give no reliable activation energy."}, "known_errors": "These calculations missed their check against measurements, in every method. On 31 measured rates of molecules in water, ωB97M-V's barriers are 13 kJ/mol (17%) off on average, which is over a hundredfold in rate. It orders 49 of 53 clearly different pairs of molecules' rates rightly, but its differences are about as far off as the measured ones are large. Against 19 etch rates of Si, Ge and their compounds, each taken as one site's barrier, it's 27 kJ/mol (30%) off, and orders only 16 of 21 clear pairs rightly, so it doesn't predict selectivities. Its 22 activation energies are 30 kJ/mol (51%) too low on average. No molecule tested an oxidation, fluoride's attack on Si, or any bond of Si or Ge but Si–O, and nothing tested HfO₂, ZrO₂, a low-k film or any III–V compound but AlN. For four reactions of fluoroborates, ωB97M-V's barriers are 16 kJ/mol (17%) off on average. Water's own path also runs in such a bath, so a barrier above water's doesn't mean that this etchant slows the step. In our own tests, three new searches in place of the one, with an earlier and less thorough way of following them up, moved 102 barriers by 4 kJ/mol (6%) on average, 13 of them by over 10, and by at most 26. Converging and vibrating the structures again in a triple-zeta basis on every atom moved 21 smaller cases' barriers by 1.2 kJ/mol (1.4%) on average, and by at most 4. The forces leave out the grid's response. Adding it, on a finer grid, moved 34 structures' free energies by 0.3 kJ/mol on average (0.4% of a typical barrier), and by at most 3.", "separate_reactants": {"about": "The zero of every level is the cluster alone at 1 mol/L, and the etchant together with its waters at 1 mol/L, each in the continuum. That leaves out the coming together of C₄H₁₂N⁺ and OH⁻ from a dilute bath, whose free energy is +6 kJ/mol by ωB97M-V at 1 mol/L, from three waters round each.", "cluster": {"centre": "B2", "centre's_charge": 1.08, "centre's_neighbours": [{"atoms": "B2–O4", "group": "O(Si), which leaves", "length_ang": 1.362, "bond_order": 0.97, "charge": -0.88, "hydrogen_bonds_accepted": 0}, {"atoms": "B2–O1", "group": "OH", "length_ang": 1.352, "bond_order": 1.04, "charge": -0.75, "hydrogen_bonds_accepted": 0, "angle_from_the_leaving_atom": 126}, {"atoms": "B2–F3", "group": "F", "length_ang": 1.349, "bond_order": 0.84, "charge": -0.45, "hydrogen_bonds_accepted": 0, "angle_from_the_leaving_atom": 117}], "highest_filled_eV": -11.726, "lowest_empty_eV": 0.464}, "etchant_with_its_waters": {"molecules": "C₄H₁₂N⁺ + OH⁻ + 3 H₂O", "highest_filled_eV": -9.823}}, "mechanism": "associative: the centre takes a new group, and the bond breaks afterwards", "lowest_path_found": [{"point": "the reactants' complex", "molecules": "BSiH₃O₅F⁻ + C₄H₁₂N⁺ + 4 H₂O", "free_energy_at_25_C_kJ_per_mol": {"ωB97M-V": -34.8, "PBE0-D3(BJ)": -34.2, "r²SCAN-D4": -36.5, "LC-ωPBE-D3(BJ)": -29.0, "ωB97M-V in C-PCM": -42.6}, "energy_without_thermal_terms_by_ωB97M-V_kJ_per_mol": -103.8, "centre": "B6", "centre's_charge": 0.94, "centre's_neighbours": [{"atoms": "B6–O5", "group": "O(Si), which leaves", "length_ang": 1.389, "bond_order": 0.93, "charge": -0.88, "hydrogen_bonds_accepted": 0}, {"atoms": "B6–O7", "group": "O", "length_ang": 1.316, "bond_order": 1.27, "charge": -0.86, "hydrogen_bonds_accepted": 3, "angle_from_the_leaving_atom": 127}, {"atoms": "B6–F8", "group": "F", "length_ang": 1.385, "bond_order": 0.79, "charge": -0.47, "hydrogen_bonds_accepted": 0, "angle_from_the_leaving_atom": 112}], "imaginary_modes_counted_as_real_per_cm": ["40i"]}, {"point": "saddle 1", "what": "Between the two ends of its descents, B6–O9 forms and H19 moves from O9 to O3.", "unstable_mode_per_cm": "204i", "that_mode_mostly_changes": ["B6–O9"], "free_energy_at_25_C_kJ_per_mol": {"ωB97M-V": -11.9, "PBE0-D3(BJ)": -9.7, "r²SCAN-D4": -13.9, "LC-ωPBE-D3(BJ)": -7.6, "ωB97M-V in C-PCM": -15.3}, "energy_without_thermal_terms_by_ωB97M-V_kJ_per_mol": -89.0, "centre": "B6", "centre's_charge": 0.99, "centre's_neighbours": [{"atoms": "B6–O5", "group": "O(Si), which leaves", "length_ang": 1.374, "bond_order": 0.95, "charge": -0.89, "hydrogen_bonds_accepted": 0}, {"atoms": "B6–O7", "group": "OH", "length_ang": 1.379, "bond_order": 0.97, "charge": -0.75, "hydrogen_bonds_accepted": 0, "angle_from_the_leaving_atom": 121}, {"atoms": "B6–F8", "group": "F", "length_ang": 1.378, "bond_order": 0.78, "charge": -0.47, "hydrogen_bonds_accepted": 0, "angle_from_the_leaving_atom": 119}, {"atoms": "B6–O9", "group": "OH₂", "length_ang": 2.085, "bond_order": 0.24, "charge": -0.73, "hydrogen_bonds_accepted": 0, "angle_from_the_leaving_atom": 98}]}, {"point": "intermediate 1", "what": "an adduct", "molecules": "BSiH₅O₆F⁻ + C₄H₁₂N⁺ + 3 H₂O", "free_energy_at_25_C_kJ_per_mol": {"ωB97M-V": -72.8, "PBE0-D3(BJ)": -68.5, "r²SCAN-D4": -70.9, "LC-ωPBE-D3(BJ)": -71.0, "ωB97M-V in C-PCM": -86.2}, "energy_without_thermal_terms_by_ωB97M-V_kJ_per_mol": -152.1, "centre": "B6", "centre's_charge": 0.93, "centre's_neighbours": [{"atoms": "B6–O5", "group": "O(Si), which leaves", "length_ang": 1.452, "bond_order": 0.78, "charge": -0.91, "hydrogen_bonds_accepted": 0}, {"atoms": "B6–O7", "group": "OH", "length_ang": 1.467, "bond_order": 0.77, "charge": -0.77, "hydrogen_bonds_accepted": 1, "angle_from_the_leaving_atom": 109}, {"atoms": "B6–F8", "group": "F", "length_ang": 1.454, "bond_order": 0.68, "charge": -0.54, "hydrogen_bonds_accepted": 0, "angle_from_the_leaving_atom": 107}, {"atoms": "B6–O17", "group": "OH", "length_ang": 1.469, "bond_order": 0.78, "charge": -0.78, "hydrogen_bonds_accepted": 1, "angle_from_the_leaving_atom": 114}], "imaginary_modes_counted_as_real_per_cm": ["17i"]}, {"point": "saddle 2", "what": "Between the two ends of its descents, B6–O5 breaks.", "unstable_mode_per_cm": "146i", "that_mode_mostly_changes": ["O5–B6"], "free_energy_at_25_C_kJ_per_mol": {"ωB97M-V": -16.2, "PBE0-D3(BJ)": -8.9, "r²SCAN-D4": -18.2, "LC-ωPBE-D3(BJ)": -8.3, "ωB97M-V in C-PCM": -23.5}, "energy_without_thermal_terms_by_ωB97M-V_kJ_per_mol": -88.1, "centre": "B6", "centre's_charge": 0.98, "centre's_neighbours": [{"atoms": "B6–O5", "group": "O(Si), which leaves", "length_ang": 2.24, "bond_order": 0.19, "charge": -1.03, "hydrogen_bonds_accepted": 2}, {"atoms": "B6–O7", "group": "OH", "length_ang": 1.372, "bond_order": 0.98, "charge": -0.75, "hydrogen_bonds_accepted": 1, "angle_from_the_leaving_atom": 101}, {"atoms": "B6–F8", "group": "F", "length_ang": 1.373, "bond_order": 0.8, "charge": -0.47, "hydrogen_bonds_accepted": 0, "angle_from_the_leaving_atom": 92}, {"atoms": "B6–O9", "group": "OH", "length_ang": 1.375, "bond_order": 0.98, "charge": -0.76, "hydrogen_bonds_accepted": 0, "angle_from_the_leaving_atom": 97}]}, {"point": "the products' complex", "molecules": "SiH₃O₄⁻ + C₄H₁₂N⁺ + BH₂O₂F + 3 H₂O", "free_energy_at_25_C_kJ_per_mol": {"ωB97M-V": -40.1, "PBE0-D3(BJ)": -43.8, "r²SCAN-D4": -45.1, "LC-ωPBE-D3(BJ)": -38.0, "ωB97M-V in C-PCM": -41.6}, "energy_without_thermal_terms_by_ωB97M-V_kJ_per_mol": -109.3, "centre": "B6", "centre's_charge": 1.02, "centre's_neighbours": [{"atoms": "B6–O5", "group": "O(Si), which leaves", "length_ang": 3.422, "bond_order": 0, "charge": -1.03, "hydrogen_bonds_accepted": 3}, {"atoms": "B6–O7", "group": "OH", "length_ang": 1.345, "bond_order": 1.08, "charge": -0.78, "hydrogen_bonds_accepted": 0}, {"atoms": "B6–F8", "group": "F", "length_ang": 1.369, "bond_order": 0.8, "charge": -0.47, "hydrogen_bonds_accepted": 0}, {"atoms": "B6–O9", "group": "OH", "length_ang": 1.356, "bond_order": 1.04, "charge": -0.77, "hydrogen_bonds_accepted": 0}], "imaginary_modes_counted_as_real_per_cm": ["10i"]}], "barrier": {"at_25_C_kJ_per_mol": {"ωB97M-V": 56.6, "PBE0-D3(BJ)": 59.6, "r²SCAN-D4": 52.7, "LC-ωPBE-D3(BJ)": 62.7, "ωB97M-V in C-PCM": 62.7}, "range_over_the_methods_kJ_per_mol": 10.0, "that_range_as_percent_of_ωB97M-V's_barrier": 18, "by_ωB97M-V_it_runs": "from intermediate 1 to saddle 2", "its_parts_by_ωB97M-V_kJ_per_mol": {"energy_in_a_vacuum": 89.9, "the_continuum": -25.9, "zero_point_energy": -4.7, "thermal_enthalpy": 1.6, "minus_T_times_entropy": -4.3}, "the_same_rise_by_the_structures'_B3LYP-D4_kJ_per_mol": 62.2}, "rates": [{"celsius": 25, "barrier_by_ωB97M-V_kJ_per_mol": 56.6, "log10_of_the_rate_per_second_with_1_mol_per_L_of_etchant_with_its_parts_together": {"ωB97M-V": 2.9, "PBE0-D3(BJ)": 2.4, "r²SCAN-D4": 3.6, "LC-ωPBE-D3(BJ)": 1.8, "ωB97M-V in C-PCM": 1.8}}, {"celsius": 80, "barrier_by_ωB97M-V_kJ_per_mol": 56.1, "log10_of_the_rate_per_second_with_1_mol_per_L_of_etchant_with_its_parts_together": {"ωB97M-V": 4.6, "PBE0-D3(BJ)": 4.1, "r²SCAN-D4": 5.1, "LC-ωPBE-D3(BJ)": 3.7, "ωB97M-V in C-PCM": 3.7}}], "another_path": {"mechanism": "associative: the centre takes a new group, and the bond breaks afterwards", "points": ["the reactants' complex", "saddle 1", "intermediate 1", {"point": "saddle 3", "what": "Between the two ends of its descents, H19 moves from O3 to O16, H35 moves from O15 to O5 and H38 moves from O16 to O15.", "unstable_mode_per_cm": "431i", "that_mode_mostly_changes": ["O5–H35", "O15–H35"], "free_energy_at_25_C_kJ_per_mol": {"ωB97M-V": -5.8, "PBE0-D3(BJ)": -8.7, "r²SCAN-D4": -13.8, "LC-ωPBE-D3(BJ)": -9.7, "ωB97M-V in C-PCM": 1.7}, "energy_without_thermal_terms_by_ωB97M-V_kJ_per_mol": -82.7, "centre": "B6", "centre's_charge": 0.94, "centre's_neighbours": [{"atoms": "B6–O5", "group": "O(Si), which leaves", "length_ang": 1.516, "bond_order": 0.66, "charge": -0.84, "hydrogen_bonds_accepted": 1}, {"atoms": "B6–O7", "group": "OH", "length_ang": 1.455, "bond_order": 0.81, "charge": -0.8, "hydrogen_bonds_accepted": 1, "angle_from_the_leaving_atom": 111}, {"atoms": "B6–F8", "group": "F", "length_ang": 1.434, "bond_order": 0.7, "charge": -0.53, "hydrogen_bonds_accepted": 0, "angle_from_the_leaving_atom": 105}, {"atoms": "B6–O17", "group": "OH", "length_ang": 1.449, "bond_order": 0.82, "charge": -0.8, "hydrogen_bonds_accepted": 1, "angle_from_the_leaving_atom": 107}], "other_changing_bonds": [{"atoms": "O3–H19", "length_ang": 1.559, "bond_order": 0.17}, {"atoms": "O5–H35", "length_ang": 1.268, "bond_order": 0.35}, {"atoms": "O15–H35", "length_ang": 1.155, "bond_order": 0.47}, {"atoms": "O15–H38", "length_ang": 1.035, "bond_order": 0.64}, {"atoms": "O16–H19", "length_ang": 1.022, "bond_order": 0.67}, {"atoms": "O16–H38", "length_ang": 1.523, "bond_order": 0.2}]}, {"point": "intermediate 2", "what": "an adduct", "molecules": "BSiH₅O₆F⁻ + C₄H₁₂N⁺ + 3 H₂O", "free_energy_at_25_C_kJ_per_mol": {"ωB97M-V": -11.1, "PBE0-D3(BJ)": -9.3, "r²SCAN-D4": -12.6, "LC-ωPBE-D3(BJ)": -12.4, "ωB97M-V in C-PCM": -2.3}, "energy_without_thermal_terms_by_ωB97M-V_kJ_per_mol": -93.5, "centre": "B6", "centre's_charge": 0.95, "centre's_neighbours": [{"atoms": "B6–O5", "group": "OH(Si), which leaves", "length_ang": 1.588, "bond_order": 0.56, "charge": -0.78, "hydrogen_bonds_accepted": 0}, {"atoms": "B6–O7", "group": "OH", "length_ang": 1.437, "bond_order": 0.83, "charge": -0.77, "hydrogen_bonds_accepted": 1, "angle_from_the_leaving_atom": 109}, {"atoms": "B6–F8", "group": "F", "length_ang": 1.42, "bond_order": 0.72, "charge": -0.51, "hydrogen_bonds_accepted": 0, "angle_from_the_leaving_atom": 103}, {"atoms": "B6–O17", "group": "OH", "length_ang": 1.425, "bond_order": 0.87, "charge": -0.79, "hydrogen_bonds_accepted": 0, "angle_from_the_leaving_atom": 109}]}, {"point": "saddle 4", "what": "Between the two ends of its descents, B6–O5 breaks.", "unstable_mode_per_cm": "88i", "that_mode_mostly_changes": ["O5–B6"], "free_energy_at_25_C_kJ_per_mol": {"ωB97M-V": -4.0, "PBE0-D3(BJ)": 1.1, "r²SCAN-D4": -3.4, "LC-ωPBE-D3(BJ)": 1.1, "ωB97M-V in C-PCM": -0.6}, "energy_without_thermal_terms_by_ωB97M-V_kJ_per_mol": -78.5, "centre": "B6", "centre's_charge": 1.0, "centre's_neighbours": [{"atoms": "B6–O5", "group": "OH(Si), which leaves", "length_ang": 2.135, "bond_order": 0.21, "charge": -0.87, "hydrogen_bonds_accepted": 0}, {"atoms": "B6–O7", "group": "OH", "length_ang": 1.379, "bond_order": 0.95, "charge": -0.74, "hydrogen_bonds_accepted": 1, "angle_from_the_leaving_atom": 98}, {"atoms": "B6–F8", "group": "F", "length_ang": 1.366, "bond_order": 0.81, "charge": -0.46, "hydrogen_bonds_accepted": 0, "angle_from_the_leaving_atom": 93}, {"atoms": "B6–O17", "group": "OH", "length_ang": 1.374, "bond_order": 0.98, "charge": -0.74, "hydrogen_bonds_accepted": 0, "angle_from_the_leaving_atom": 100}]}, "the products' complex"], "barrier_at_25_C_kJ_per_mol": {"ωB97M-V": 68.8, "PBE0-D3(BJ)": 69.6, "r²SCAN-D4": 67.5, "LC-ωPBE-D3(BJ)": 72.1, "ωB97M-V in C-PCM": 87.9}}, "net_reaction": {"about": "That bond's reaction with the neutral reagent, between separate molecules in the continuum with no explicit water, each at 1 mol/L but for water, which is pure. Against eight measured equilibria, ωB97M-V's net reactions are 28 kJ/mol (109%) too favourable for the four in which HF replaces a borate's OH, and 6 (47%) off on average for the rest.", "smiles": "O + OB(F)O[Si](O)(O)O >> OB(O)F + O[Si](O)(O)O", "free_energy_at_25_C_kJ_per_mol": {"ωB97M-V": -10.8, "PBE0-D3(BJ)": -11.1, "r²SCAN-D4": -11.1, "LC-ωPBE-D3(BJ)": -11.0, "CCSD(T)": -9.3, "ωB97M-V in C-PCM": -7.7}, "energy_without_thermal_terms_by_ωB97M-V_kJ_per_mol": 4.3}, "other_saddles_or_held_points": {"about": "These are the structures' own B3LYP-D4 energies, with no thermal terms, above the reactants' complex. None is on the paths above.", "list": [{"between": ["intermediate 1", "an adduct"], "is_a_saddle": true, "energy_kJ_per_mol": 5.7, "changing_bonds_ang": ["O–H 1.29", "O–H 1.20", "O–H 1.22", "O–H 1.14"]}, {"between": ["the reactants' complex", "an adduct"], "is_a_saddle": true, "energy_kJ_per_mol": 11.8, "changing_bonds_ang": ["B–O 2.07"]}]}, "starts_in_the_search": 9111, "series": ["B–OSi(OH)₃, with OH or F on the centre, in which what changes is the number of F groups on the centre", "B(OH)F–OSi(OH)₃ with each etchant"], "structures_ang": {"the separate cluster": ["O 2.214 0.221 0.915", "B 1.408 1.236 0.529", "F 1.891 2.487 0.670", "O 0.155 1.106 0.010", "Si -0.837 -0.156 -0.343", "O -2.262 -0.012 0.423", "O 0.053 -1.451 0.114", "O -1.266 -0.151 -1.909", "H 1.799 -0.653 0.785", "H -2.289 -0.008 1.391", "H -0.277 -2.356 0.008", "H -0.589 -0.264 -2.593"], "the reactants' complex": ["O 1.587 -3.783 -0.561", "Si 0.469 -2.842 0.173", "O 1.351 -1.722 0.960", "O -0.443 -3.776 1.152", "O -0.478 -2.141 -0.974", "B -1.503 -1.205 -0.950", "O -2.044 -0.646 0.111", "F -1.933 -0.883 -2.226", "O -2.563 -2.421 2.088", "C 0.043 2.080 -1.230", "N 1.485 1.825 -1.554", "C 2.283 1.788 -0.285", "C 1.999 2.920 -2.438", "C 1.616 0.510 -2.261", "O -0.261 0.153 1.988", "O -3.525 1.550 -0.210", "O -1.390 -1.062 4.276", "H 1.289 -4.572 -1.037", "H 0.838 -0.986 1.399", "H -1.257 -3.353 1.549", "H -1.939 -0.541 4.883", "H -3.404 2.042 0.615", "H -0.314 1.280 -0.574", "H -0.527 2.089 -2.166", "H -0.033 3.050 -0.725", "H 1.895 0.980 0.344", "H 3.333 1.604 -0.541", "H 2.176 2.754 0.222", "H 1.404 2.932 -3.359", "H 1.898 3.873 -1.906", "H 3.053 2.719 -2.666", "H 2.674 0.343 -2.491", "H 1.025 0.550 -3.184", "H 1.238 -0.279 -1.604", "H -0.615 -0.200 2.831", "H -0.961 -0.064 1.316", "H -2.462 -1.729 1.380", "H -2.976 0.722 -0.094", "H -0.794 -1.571 4.849", "H -2.232 -1.987 2.902"], "saddle 1": ["O -1.625 -0.334 3.813", "Si -1.100 -0.090 2.259", "O 0.121 0.926 2.128", "O -2.475 0.324 1.478", "O -0.632 -1.566 1.647", "B 0.514 -2.313 1.785", "O 0.832 -3.312 0.890", "F 1.018 -2.518 3.052", "O 1.885 -0.826 1.281", "C -0.150 -0.062 -3.880", "N 0.146 -0.403 -2.451", "C -1.099 -0.912 -1.789", "C 0.628 0.821 -1.733", "C 1.207 -1.461 -2.399", "O 1.499 1.577 4.321", "O -0.009 3.150 0.753", "O -2.419 2.408 -0.250", "H -0.973 -0.672 4.444", "H 1.351 -0.028 1.582", "H -2.450 1.057 0.810", "H 0.366 -3.211 0.048", "H 2.656 -0.864 1.867", "H -0.936 0.703 -3.898", "H 0.767 0.321 -4.344", "H -0.488 -0.970 -4.392", "H -1.856 -0.120 -1.817", "H -0.860 -1.172 -0.752", "H -1.447 -1.796 -2.336", "H 1.562 1.154 -2.201", "H -0.139 1.598 -1.816", "H 0.796 0.564 -0.682", "H 0.830 -2.357 -2.906", "H 1.427 -1.679 -1.348", "H 2.102 -1.082 -2.906", "H 0.973 1.318 3.512", "H 1.834 0.739 4.672", "H 0.057 2.313 1.313", "H -0.075 3.879 1.388", "H -1.538 2.774 0.027", "H -2.299 2.123 -1.168"], "intermediate 1": ["O -0.156 -0.688 -2.362", "Si 0.960 0.399 -1.862", "O 2.324 -0.494 -1.619", "O 1.289 1.481 -3.049", "O 0.548 1.111 -0.478", "B -0.390 2.087 0.047", "O -1.566 1.390 0.581", "F 0.282 2.781 1.133", "O -0.733 2.072 -4.734", "C 0.106 -2.080 1.170", "N 0.918 -1.654 2.357", "C 0.099 -0.740 3.218", "C 2.147 -0.930 1.890", "C 1.321 -2.861 3.149", "O -2.595 2.130 -2.770", "O -2.568 -0.278 -1.233", "O -0.834 3.082 -0.939", "H -1.062 -0.624 -1.962", "H 3.138 -0.021 -1.395", "H 0.563 1.704 -3.689", "H -2.224 2.019 0.906", "H -0.902 1.342 -5.350", "H 0.725 -2.731 0.541", "H -0.777 -2.620 1.530", "H -0.192 -1.185 0.615", "H -0.184 0.135 2.624", "H 0.705 -0.440 4.081", "H -0.795 -1.283 3.549", "H 2.719 -0.617 2.771", "H 2.738 -1.615 1.272", "H 1.833 -0.063 1.301", "H 1.916 -3.518 2.504", "H 0.413 -3.376 3.485", "H 1.914 -2.530 4.009", "H -2.777 1.236 -2.419", "H -1.488 2.049 -4.088", "H -3.089 -1.000 -0.851", "H -2.271 0.297 -0.471", "H -0.081 3.517 -1.364", "H -1.973 2.514 -2.097"], "saddle 2": ["O 1.945 -1.705 -2.720", "Si 1.494 -1.462 -1.143", "O 0.366 -2.617 -0.783", "O 2.711 -1.943 -0.124", "O 1.050 0.052 -0.920", "B 2.332 1.496 -2.056", "O 2.224 1.009 -3.334", "F 1.539 2.555 -1.688", "O 3.500 1.271 -1.368", "C -0.358 -0.972 2.498", "N -1.681 -0.338 2.187", "C -2.548 -0.367 3.409", "C -1.466 1.084 1.760", "C -2.352 -1.094 1.080", "O 2.169 1.306 1.155", "O -1.258 0.715 -1.979", "O -0.218 1.582 -4.321", "H 2.123 -0.854 -3.174", "H -0.442 -2.621 -1.314", "H 3.459 -1.333 -0.048", "H 1.363 1.252 -3.770", "H 3.387 1.463 -0.416", "H 0.114 -0.408 3.311", "H -0.533 -2.011 2.799", "H 0.263 -0.933 1.598", "H -2.045 0.192 4.207", "H -2.693 -1.412 3.708", "H -3.510 0.098 3.165", "H -0.834 1.084 0.866", "H -0.971 1.621 2.577", "H -2.442 1.532 1.540", "H -2.503 -2.130 1.408", "H -3.315 -0.616 0.868", "H -1.707 -1.063 0.197", "H 2.441 0.656 1.818", "H 1.660 0.782 0.473", "H -1.666 1.389 -1.417", "H -0.390 0.476 -1.523", "H -0.509 0.980 -5.023", "H -0.697 1.284 -3.502"], "the products' complex": ["O 0.522 4.016 1.563", "Si 0.536 2.583 0.718", "O 1.401 2.803 -0.679", "O 1.403 1.562 1.668", "O -0.927 2.080 0.339", "B -2.369 -0.186 -1.781", "O -1.597 0.914 -1.840", "F -2.696 -0.757 -2.982", "O -2.875 -0.820 -0.694", "C 0.599 -2.830 -1.788", "N 1.367 -2.016 -0.792", "C 1.682 -0.672 -1.380", "C 2.643 -2.723 -0.449", "C 0.547 -1.836 0.450", "O -2.201 0.281 1.678", "O -3.010 3.759 0.415", "O -0.070 0.029 3.398", "H -0.024 4.728 1.195", "H 2.298 3.159 -0.595", "H 0.909 1.008 2.322", "H -1.325 1.352 -0.960", "H -2.643 -0.423 0.187", "H 1.216 -2.956 -2.685", "H -0.327 -2.299 -2.035", "H 0.371 -3.805 -1.340", "H 0.739 -0.168 -1.616", "H 2.247 -0.095 -0.642", "H 2.277 -0.822 -2.289", "H 3.191 -2.114 0.280", "H 2.395 -3.701 -0.021", "H 3.232 -2.844 -1.365", "H 0.319 -2.825 0.862", "H -0.375 -1.309 0.187", "H 1.128 -1.245 1.166", "H -2.973 0.683 2.104", "H -1.711 1.042 1.216", "H -3.040 4.176 -0.458", "H -2.219 3.154 0.376", "H -0.896 -0.001 2.856", "H 0.256 -0.883 3.414"], "saddle 3": ["O 0.023 2.070 -3.495", "Si -0.263 1.038 -2.226", "O -1.689 1.259 -1.593", "O -0.018 -0.524 -2.725", "O 0.996 1.328 -1.145", "B 2.442 1.065 -1.520", "O 2.661 -0.340 -1.829", "F 3.203 1.451 -0.367", "O -3.405 -0.743 -1.304", "C -0.421 -2.419 0.393", "N -0.253 -1.582 1.625", "C 1.111 -0.960 1.619", "C -1.292 -0.501 1.639", "C -0.406 -2.442 2.842", "O 0.518 2.538 0.897", "O -1.988 2.722 0.504", "O 2.740 1.886 -2.675", "H 0.984 2.200 -3.619", "H -1.937 2.175 -0.357", "H 0.917 -0.793 -2.603", "H 2.635 -0.884 -1.029", "H -3.014 -1.345 -0.654", "H 0.338 -3.211 0.405", "H -0.291 -1.778 -0.486", "H -1.428 -2.854 0.402", "H 1.194 -0.325 0.732", "H 1.223 -0.358 2.529", "H 1.860 -1.760 1.593", "H -2.282 -0.972 1.670", "H -1.186 0.096 0.728", "H -1.135 0.122 2.527", "H 0.367 -3.219 2.819", "H -1.404 -2.894 2.826", "H -0.287 -1.811 3.731", "H 0.785 1.949 -0.059", "H 0.689 1.972 1.669", "H -2.275 3.610 0.241", "H -0.505 2.681 0.845", "H -2.732 -0.008 -1.406", "H 3.522 1.563 -3.145"], "intermediate 2": ["O -0.332 3.734 -1.711", "Si -0.605 2.195 -1.174", "O -1.346 2.217 0.208", "O -1.319 1.317 -2.369", "O 0.930 1.441 -1.047", "B 1.762 0.905 -2.289", "O 0.989 -0.107 -2.954", "F 2.938 0.398 -1.676", "O -3.554 0.809 0.651", "C -0.511 -3.426 1.465", "N -0.268 -2.105 0.801", "C 1.170 -2.011 0.389", "C -1.144 -1.984 -0.410", "C -0.585 -0.996 1.758", "O 2.056 1.462 1.231", "O -0.103 2.413 2.496", "O 1.993 1.977 -3.199", "H 0.152 3.817 -2.548", "H -0.621 2.391 1.628", "H -0.709 0.675 -2.797", "H 0.906 -0.906 -2.414", "H -2.707 1.312 0.471", "H -0.263 -4.224 0.754", "H -1.568 -3.483 1.750", "H 0.129 -3.492 2.353", "H 1.384 -2.822 -0.317", "H 1.331 -1.039 -0.087", "H 1.795 -2.105 1.284", "H -2.191 -2.043 -0.089", "H -0.906 -2.806 -1.095", "H -0.946 -1.020 -0.888", "H 0.090 -1.075 2.618", "H -1.628 -1.102 2.079", "H -0.443 -0.041 1.244", "H 1.413 1.424 -0.130", "H 2.223 0.557 1.536", "H -0.045 3.349 2.741", "H 1.329 1.813 1.819", "H -3.281 -0.118 0.704", "H 2.485 2.700 -2.787"], "saddle 4": ["O -0.032 2.773 -2.998", "Si -0.423 1.470 -2.037", "O -1.860 1.675 -1.420", "O -0.295 0.087 -2.945", "O 0.810 1.291 -0.931", "B 2.729 0.709 -1.663", "O 2.389 -0.555 -2.096", "F 3.325 0.868 -0.444", "O -3.534 -0.352 -1.147", "C -0.375 -2.862 2.320", "N -0.131 -1.743 1.353", "C -0.327 -2.240 -0.047", "C -1.092 -0.625 1.626", "C 1.273 -1.241 1.511", "O 0.604 2.710 1.342", "O -2.073 2.836 0.914", "O 2.919 1.656 -2.641", "H 0.889 2.775 -3.303", "H -2.583 2.237 1.480", "H 0.573 -0.353 -2.874", "H 2.288 -1.190 -1.371", "H -3.062 -1.034 -0.647", "H -1.404 -3.216 2.190", "H -0.228 -2.480 3.338", "H 0.337 -3.667 2.107", "H -1.356 -2.607 -0.145", "H -0.152 -1.411 -0.739", "H 0.387 -3.051 -0.232", "H -0.920 -0.259 2.645", "H -2.113 -1.011 1.525", "H -0.914 0.172 0.898", "H 1.963 -2.068 1.306", "H 1.400 -0.883 2.539", "H 1.430 -0.427 0.798", "H 0.797 1.830 -0.096", "H 0.801 2.139 2.099", "H -2.025 2.377 0.013", "H -0.388 2.777 1.317", "H -2.870 0.394 -1.249", "H 3.237 2.503 -2.296"]}, "run_times": ["search by a learned potential (OrbMol-v2) plus a model of solvation (40 atoms): 927 s on 32 vCPUs (AMD EPYC).", "convergence of saddles, with the descents to their ends, by B3LYP-D4 in C-PCM water, in PySCF, 7 runs (40 atoms): 878 to 2,950 s each on 16 vCPUs (AMD EPYC, Intel Xeon).", "relaxation of the lowest candidates by B3LYP-D4 in C-PCM water, in PySCF, 4 runs (40 atoms): 1,507 to 2,094 s each on 16 vCPUs (AMD EPYC, Intel Xeon).", "vibrations by B3LYP-D4 in C-PCM water, in PySCF, 9 runs (40 atoms): 1,689 to 3,657 s each on 32 vCPUs (AMD EPYC, Intel Xeon).", "search by a learned potential (OrbMol-v2) plus a model of solvation, 2 runs (12 to 28 atoms): 67 to 2,044 s each on 16 vCPUs (AMD EPYC).", "relaxation of the lowest candidates by B3LYP-D4 in C-PCM water, in PySCF, 4 runs (3 to 12 atoms): 17 to 188 s each on 4 vCPUs (AMD EPYC).", "vibrations by B3LYP-D4 in C-PCM water, in PySCF, 4 runs (3 to 12 atoms): 7 to 260 s each on 4 vCPUs (AMD EPYC).", "relaxation of the lowest candidates by B3LYP-D4 in C-PCM water, in PySCF (28 atoms): 419 s on 8 vCPUs (AMD EPYC).", "vibrations by B3LYP-D4 in C-PCM water, in PySCF (28 atoms): 659 s on 16 vCPUs (AMD EPYC).", "search by a learned potential (OrbMol-v2) plus a model of solvation, 3 runs (3 to 9 atoms): 10 to 208 s each on 4 vCPUs (AMD EPYC).", "def2-TZVPD single points in PySCF, in four functionals in SMD water, and in ωB97M-V also in C-PCM and a vacuum, 8 runs (40 atoms): 1,682 to 2,784 s each on 8 vCPUs (AMD EPYC, Intel Xeon).", "def2-TZVPD single points in PySCF, in four functionals in SMD water, and in ωB97M-V also in C-PCM and a vacuum, 5 runs (3 to 28 atoms): 18 to 758 s each on 4 vCPUs (AMD EPYC, Intel Xeon)."]}